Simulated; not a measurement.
{"formula": "YbMnO4", "space_group": "I4_1/amd", "property": "electric field gradients and quadrupole couplings", "method": {"name": "r²SCAN+U (U = 1.7 eV on Mn)", "program": "dft", "known_error": "In our tests on 74 crystals, none a known magnet or with a U, 83 quadrupole couplings lay typically 10% from the measured ones, but small ones can be far off, and in four salts with nearly degenerate d orbitals Fe's Mössbauer splittings were mostly 1.6 to 3 times too large."}, "notes": ["The gradients are for atoms at rest. Vzz is the tensor's principal value of largest size. A coupling is the size of eQVzz/h, for the isotope's tabulated quadrupole moment Q (Stone, IAEA, INDC(NDS)-0833, 2021).", "Spin–orbit coupling is left out, which can move the gradients at and beside Yb. In our tests it moved some heavy elements' by next to nothing, and Bi's in Bi₂Se₃ by over half.", "The gradients are those of the magnetic state, whose order, uneven filling of the orbitals or slight distortion can give a site a gradient or an asymmetry that the structure's symmetry forbids. Where it makes a site's atoms differ, the largest is given. An NQR line leaves out the hyperfine field of that order, which would split it.", "The remaining notes are on the crystal's structure and ground state.", "r²SCAN binds trivalent Yb too weakly, by about 0.6 eV for each Yb atom beyond its usual error, and divalent YbCl₂ by 0.4, in our tests against measurement. It also puts Yb's filled 4f levels too high, which narrows the gap of a compound of divalent Yb or closes it.", "r²SCAN+U can choose the wrong magnetic order, or give one to a crystal that really has none."], "caution": "Some of these results are doubtful; see the notes after them.", "values": {"sites": {"Yb": {"Vzz_1e21_V_per_m2": null}, "Mn": {"Vzz_1e21_V_per_m2": -3.02, "asymmetry": 0.0, "Vzz_axis": "along c", "isotope": "55Mn", "quadrupole_coupling_size_MHz": 24.1, "highest_NQR_line_MHz": 7.23}, "O": {"Vzz_1e21_V_per_m2": 7.9, "asymmetry": 0.25, "isotope": "17O", "quadrupole_coupling_size_MHz": 4.89, "highest_NQR_line_MHz": 1.45}}}, "structure": {"origin_choice": 2, "cell": {"a": 7.02, "c": 6.159}, "sites": [["Yb", "4a", 0, 0.75, 0.125], ["Mn", "4b", 0, 0.25, 0.375], ["O", "16h", 0, 0.0663, 0.1992]], "relaxed_in": "r²SCAN+U (U = 1.7 eV on Mn)", "starting_structure": "a guess, made by putting other elements into another crystal's structure, and relaxing or resizing it with learned potentials"}, "ground_state": {"method": "r²SCAN+U", "program": "dft", "energy_above_hull_meV_per_atom": 182, "magnetic_order": "ferrimagnetic", "kind_of_order_is_decided_in_this_method": false}, "notes_on_the_results": {"notes": ["In 10²¹ V/m², Vzz comes out as +5.23 (asymmetry 0.00) at Yb. That isn't given as a value, since the f shell may be partly filled, and this calculation can't be relied on for which of its orbitals are filled.", "By Löwdin's projections, Mn's d orbitals hold 5.06 electrons, and dxy + dx²−y² − (dxz + dyz)/2 − dz² is +0.02, with z along the axis of Vzz. These counts move charge from anions to cations, so they compare only between sites with like neighbours, and to about 0.03 electron. A positive imbalance makes Vzz more positive, but uneven p orbitals, which aren't counted, often outweigh it.", "At O, a coarser mesh of k-points may change the gradient by up to a quarter, or by 0.04 × 10²¹ V/m² where it is small.", "The remaining notes are on the crystal's structure and ground state.", "The magnetic order is undecided, since the lowest states are too close to rank with confidence.", "The electrons with a U may settle in several states, and this is the lowest that a search found in this cell.", "The crystal comes out as a metal with its U, which suits insulators: a U favours moments, and an order of charges or orbitals that would open a gap can be missed.", "Spin–orbit coupling takes the ground state's density of states at the Fermi level from 0.26 to 1.51 per eV per atom. So large a change may come from a sharp peak, and is then unreliable."]}, "run_times": {"this_property": ["r²SCAN+U single point with electric field gradients, 2 runs (12 atoms, spin-polarised): 48 s (576 k-points) and 68 s (11×11×11 k-mesh) on 16 vCPUs (Intel Xeon).", "r²SCAN+U single point (12 atoms, 576 k-points, spin-polarised): 33 s on 16 vCPUs (AMD EPYC).", "Together these used 40 vCPU-minutes."]}}